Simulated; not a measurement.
{"formula": "CsPb2Cl5", "space_group": "I4/mcm", "property": "relaxed structure and formation energy", "method": {"name": "r²SCAN+rVV10", "program": "dft", "known_error": "On compounds with a large volume per atom in our tests, it missed measured formation enthalpies by 0.06 eV per atom and volumes by 1.7% on average. Its competing phases and elements may have used any of our builds. Put on one zero, their energies agreed within 0.13 meV per atom in nine of ten, but about one magnetic run in fifty ended in another state."}, "notes": ["A learned potential took the relaxation's first steps, and DFT finished it. No distortion of lower symmetry was looked for, except any that an order of spins or orbitals brings, so the crystal may be unstable against one.", "The values with spin–orbit coupling rest on a further run, with no atom moved. All the others leave it out. In our tests on four compounds of Pb, formation energies lay 0.12 eV per atom below measured enthalpies on average without the coupling, and 0.03 below with it.", "The hull is built from a list of measured and predicted phases of these elements, in the same method. Most of those were relaxed by a learned potential and then loosely by DFT, which in a few left the potential's cell as it was.", "Without spin–orbit coupling, which lowers free atoms of Tl, Pb, Bi and Po, the cohesive energy is too high.", "A label such as Cl1 counts that element's sites, in the structure's order.", "The formation energy is relative to bcc Cs, fcc Pb and Cl₂ molecules.", "Without spin–orbit coupling, the gap in r²SCAN+rVV10 of a halide of Tl or Pb is typically about 10% too narrow.", "With spin–orbit coupling a gap in r²SCAN+rVV10 is usually too narrow, so it needn't be nearer the real one than the gap without."], "values": {"formation_energy_eV_per_atom": -1.711, "energy_above_hull_meV_per_atom": 0, "cohesive_energy_eV_per_atom": 3.4, "band_gap_eV": 4.21, "gap_is_direct": false, "least_direct_gap_eV": 4.39, "density_g_per_cm3": 5.08, "volume_Å3_per_atom": 29.61, "magnetic_order": "none", "formation_energy_with_spin_orbit_eV_per_atom": -1.633, "band_gap_with_spin_orbit_eV": 3.46, "least_direct_gap_with_spin_orbit_eV": 3.65, "dimensions_of_bonding": 3, "is_polar": false, "nearest_neighbours_Å": {"Pb–Cl": 2.78, "Cs–Cl": 3.54}, "neighbours": {"Cs": "10 Cl (8 at 3.54 and 2 at 3.63 Å)", "Pb": "8 Cl (2 at 2.78, 2 at 3.02 and 4 at 3.17 Å)", "Cl1": "4 Pb at 3.02 Å and 2 Cs at 3.63 Å", "Cl2": "3 Pb (1 at 2.78 and 2 at 3.17 Å) and 2 Cs at 3.54 Å"}, "shortest_distances_of_other_pairs_Å": {"Pb–Pb": 3.77}, "lowest_mixture_of_other_formulas": [{"formula": "CsPbCl3", "space_group": "Pnma", "share_of_atoms": 0.625, "formation_energy_eV_per_atom": -1.827, "structure_is_by_analogy": true}, {"formula": "PbCl2", "space_group": "Pnma", "share_of_atoms": 0.375, "formation_energy_eV_per_atom": -1.464, "structure_is_from": "the Materials Project"}], "energy_above_that_mixture_meV_per_atom": -20}, "measured": ["Measured at 223 K: a = 8.107 Å and c = 14.698 Å (Kim et al., Inorganic Chemistry, 2009; COD 4302867). The relaxed volume is 1.9% smaller. In the measured cell, the relaxed fractional coordinates put every atom within 0.04 Å of its measured place.", "The measured optical gap is 4.27 eV, from a direct Tauc plot, at an unstated temperature, by optical absorption, on a thin single-crystal plate, taken here to be of the form with space group I4/mcm (Stojkovski and Szafrański, Inorganic Chemistry, 2024).", "The measured bulk modulus is 13.1 ± 0.7 GPa, at room temperature, by x-ray diffraction under pressure, on a single crystal (Stojkovski and Szafrański, Inorganic Chemistry, 2024).", "Measured: optical gap 4.27 eV (tetragonal layered, optical absorption).", "Measured: volume 30.19 Å³/atom (223 K, diffraction)."], "structure": {"cell": {"a": 8.083, "c": 14.506}, "sites": [["Cs", "4a", 0, 0, 0.25], ["Pb", "8h", 0.1651, 0.6651, 0], ["Cl", "4c", 0, 0, 0], ["Cl", "16l", 0.1537, 0.6537, 0.3725]], "relaxed_in": "r²SCAN+rVV10", "before_relaxation": {"source": "a measured one from the Crystallography Open Database", "space_group": "I4/mcm", "cell": {"a": 8.107, "c": 14.698}, "sites": [["Cs", "4a", 0, 0, 0.25], ["Pb", "8h", 0.1684, 0.6684, 0], ["Cl", "4c", 0, 0, 0], ["Cl", "16l", 0.1549, 0.6549, 0.3744]]}}, "notes_on_the_results": {"notes": ["Through its 8 Cl, Pb shares faces with 5 Pb, and corners with 2 Pb. That count leaves out Cs.", "An estimate puts this formula's other structure higher. It rests on a stored DFT result in the DFT code's r²SCAN, shifted by a fit to the scale of the DFT code's r²SCAN+rVV10. Only the shift depends on a structure that a learned potential relaxed. The nearest is in space group P1, and is estimated to lie about 100 meV per atom higher.", "The relaxed crystal is itself among the listed phases, one from the Materials Project, and the Materials Project or the COD lists a sample in its space group.", "No moments survive from a start with parallel spins.", "The band gap is indirect, from a point near k = (0.27, 0.24, 1) to the zone-boundary point k = (0, 0, 1). At their nearest, the two edges' k-points lie 0.28 Å⁻¹ apart. The least direct gap lies at a point near k = (0.23, 0.23, 1). Here k is in the reciprocal axes of the conventional cell."]}, "run_times": {"relaxation_and_ground_state": ["r²SCAN+rVV10 single point, 3 runs (16 atoms): from 9 s (16 k-points) to 19 s (5×5×5 k-mesh) on 4 vCPUs (AMD EPYC), summing to 41 s.", "r²SCAN+rVV10 relaxation (16 atoms, 16 k-points, 6 steps): 23 s on 4 vCPUs (AMD EPYC).", "r²SCAN+rVV10 single point with band energies, 3 runs (16 atoms, 3×3×3 k-mesh): from 8 s (bands at 37 k-points) to 9 s (bands at 25 k-points) on 16 vCPUs (AMD EPYC), summing to 25 s.", "r²SCAN+rVV10+SOC single point with band energies, 2 runs (16 atoms, 16 k-points): 12 s (bands at 11 k-points) and 27 s (with a search for the band edges over many further k-points) on 16 vCPUs (AMD EPYC).", "Together these used 21 vCPU-minutes."]}}